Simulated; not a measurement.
{"step": "NH2* → NH* + H*", "face": "Ru(10-15)", "about": "Part of a network of reactions for the thermal atomic layer deposition of Ru on itself. The slab was cut from the crystal at rev-vdW-DF2's lattice (a = 2.711, c = 4.276 Å), and is 7.2 Å thick, with its lowest 50% of atoms held. It has narrow (0001) terraces, between steps of both close-packed sorts. In rev-vdW-DF2's tests of this slab with Cl, CO and an adatom, a finer k-mesh than the energies' moved an energy of adsorption by up to 0.01 eV (0.6%), a wider cell (where the site was the same) by 0.01 eV (0.6%), and more held layers by 0.13 eV (7.0%), where the percentages are of those energies' mean size.", "method": "Plane-wave PAW DFT in our DFT code. rev-vdW-DF2 made the structures and vibrations, from starts that learned potentials proposed, and r²SCAN+rVV10, optB88-vdW and RPBE are single points on those structures. optB88-vdW is close kin to rev-vdW-DF2, so their agreement shows little, and RPBE has no dispersion, so it binds large fragments too weakly. A star marks what is adsorbed. Each fragment is alone in its cell on a clean face, where a film that grows is crowded and rough. Energies are electronic, with no zero-point energy unless they say so. The slab is Ru80, with its lowest 40 atoms held, in a cell of 1.35 nm² by 22.5 Å, with a dipole correction. Its k-mesh is 2×2 shifted for structures and 3×3 for energies, which are extrapolated from a Gaussian smearing of 0.2 eV. Each energy had a search for lower electronic states. rev-vdW-DF2's also tested for a magnet, and the other methods have spin only where it found one. Wavenumbers are with the slab held still, so by the reduced mass the stretch of a bond to one of its atoms is too low, by up to about half where that atom is much the lighter. Reactants and products are each at their lowest found, and apart, from runs that aren't among those timed here. Atoms count as bonded within 1.22 times the sum of their covalent radii plus 0.1 Å, and hollows of different stacking aren't told apart.", "search": "The learned potential PET-MAD began 18 scans and 40 guesses with the bonds half made, and refined the lowest, which it also tried at 24 other places. Another learned potential climbed from 32 copies of the lowest tops. DFT tried 3 of the lowest paths, and a lower one may exist. Moves between sites and conformers are taken to be faster than the step. One calculator jumped between all these structures, which is the likely cause of any warning on its trajectory's energy.", "known_errors": ["Against 15 barriers of small molecules on Ru, Rh, Ir and NiAl, derived from measurements (three are those of functionals that match molecular beams, one of them RPBE), the mean absolute error was 0.41 eV (46% of the mean size) in rev-vdW-DF2, 0.50 (55%) in r²SCAN+rVV10, 0.35 (39%) in optB88-vdW and 0.16 (18%) in RPBE. On average rev-vdW-DF2 put the 7 from the gas 0.56 eV (77%) too low, the 5 splittings on the surface 0.29 eV (31%) too low and the 3 recombinations 0.28 eV (22%) too high. In rev-vdW-DF2, 29 differences between them of over 0.2 eV (0.87 on average) were 58% off, and 86% had the right sign. So rev-vdW-DF2 missed our pass mark (0.2 eV and 25%, with differences under 50% off and 85% right in sign). RPBE met it. Trends between faces are barely tested. No measured case had a halogen, a precursor or a large ligand, or was on Mo or a silicide.", "A random 162 steps were searched again on PET-MAD alone, about three times as hard and from another seed. In rev-vdW-DF2 its top was over 0.1 eV lower (about 14% of a typical barrier) in 24, and that much higher in 11. Only 10 of the lower ones were converged saddles that lead to the products, and those were at most 0.5 eV lower.", "As a test of the program alone, VASP made r²SCAN+rVV10 single points on the same structures for 1099 steps of smaller fragments without spin. Its barriers differed from our DFT code's by a mean 0.004 eV (0.6% of their mean size), and by at most 0.03."], "outcome": "The top is a saddle that was converged on DFT's forces, with a negative curvature along its mode. DFT relaxations from its two sides gave the structures before and after it. Those could stop at 0.05 eV/Å, so either may be a shelf and no true minimum.", "top_above_the_reactants_eV": {"rev-vdW-DF2": 1.15, "r²SCAN+rVV10": 1.19, "optB88-vdW": 1.24, "RPBE": 1.33, "range": "0.18 eV, 15% of their mean size (0.09 eV without RPBE)"}, "reaction_energy_eV": {"rev-vdW-DF2": -0.06, "r²SCAN+rVV10": -0.09, "optB88-vdW": 0.01, "RPBE": 0.1, "range": "0.19 eV, of values near zero (0.10 eV without RPBE)", "signs": "differ, but only by RPBE's"}, "rates": {"about": "By transition-state theory, at kT/h over the highest in free energy of the top and the two sides, with no tunnelling, diffusion or count of equivalent paths. Where two fragments meet, a constant is per site, and is to be multiplied by both coverages. The adsorbate's atoms vibrate harmonically on a rigid slab, with imaginary modes and those under 50 cm⁻¹ raised to that, which understates the entropy of what is loosely bound.", "°C": [200, 300, 400], "forward": {"rev-vdW-DF2_zero_point_change_to_the_top_eV": -0.24, "rev-vdW-DF2_prefactor_over_the_top_at_300_°C_per_s": "6.4e+12", "log10_rate_constant_per_s": {"rev-vdW-DF2": [3.1, 4.8, 6.1], "r²SCAN+rVV10": [2.6, 4.5, 5.8], "optB88-vdW": [2.1, 4.0, 5.4], "RPBE": [1.1, 3.2, 4.7], "range": [2.0, 1.6, 1.4], "range_without_RPBE": [1.0, 0.8, 0.7]}}, "backward": {"rev-vdW-DF2_zero_point_change_to_the_top_eV": -0.09, "rev-vdW-DF2_prefactor_over_the_top_at_300_°C_per_s": "1.5e+13", "log10_rate_constant_per_s": {"rev-vdW-DF2": [1.2, 3.3, 4.9], "r²SCAN+rVV10": [0.4, 2.7, 4.3], "optB88-vdW": [1.0, 3.2, 4.7], "RPBE": [0.9, 3.1, 4.7], "range": [0.8, 0.6, 0.6], "range_without_RPBE": [0.8, 0.6, 0.6]}}}, "in_rev-vdW-DF2": {"apart": {"NH2*": "N to 2 Ru", "H*": "H to 2 Ru", "NH*": "N to 3 Ru"}, "along_the_path": {"before": {"eV_against_the_top_on_the_structures_mesh": -1.12, "parting_N1–H3_Å": 1.02, "bonded": "N to 2 Ru"}, "top": {"eV_against_the_top_on_the_structures_mesh": 0.0, "parting_N1–H3_Å": 1.51, "bonded": "N to 2 Ru; H to 2 Ru"}, "after": {"eV_against_the_top_on_the_structures_mesh": -0.77, "parting_N1–H3_Å": 3.11, "bonded": "N to 2 Ru; H to 3 Ru"}}, "at_the_top": {"bonds_to_the_slab_Å": {"N1–Ru(s)": [1.99, 1.99], "H3–Ru(s)": [2.0, 2.0]}, "own_bonds_Å": {"N1–H2": 1.03}, "bader_charge_e": -0.6, "bader_charges_e": {"N1": -1.01, "H2": 0.39, "H3": 0.02}, "work_function_eV": {"clean": 4.87, "with_it": 4.74}, "d_band_centre_of_the_bonded_atoms_when_clean_eV": -1.42, "largest_move_of_a_slab_atom_Å": 0.07, "wavenumbers_cm-1": "1240i 180 348 518 553 560 700 975 3357", "structure_Å": "N1 0.00 0.00 0.87; H2 -0.53 -0.06 1.75; H3 -1.18 -0.12 -0.06; Ru(s) 0.98 1.44 -0.09; Ru(s) 1.27 -1.20 -0.09; Ru(s) -1.30 1.25 -1.50; Ru(s) -1.00 -1.50 -1.50"}}, "run_times": ["a search for a fragment's poses with the learned potential PET-MAD (83 atoms): 108 s on 16 vCPUs (Intel Xeon).", "a search for a step's saddles with the learned potential PET-MAD (83 atoms): 291 s on 16 vCPUs (AMD EPYC).", "rev-vdW-DF2 search for a saddle and its ends in our DFT code, with the learned potential PET-MAD choosing the steps (83 atoms): 947 s on 16 vCPUs (AMD EPYC).", "rev-vdW-DF2 relaxation of a slab in our DFT code (80 atoms): 45 s on 16 vCPUs (AMD EPYC).", "rev-vdW-DF2 single point on a slab in our DFT code, with a search for lower electronic states, 3 runs (80 to 83 atoms): 29 to 407 s each on 16 vCPUs (AMD EPYC).", "r²SCAN+rVV10 single point on a slab in our DFT code, with a search for lower electronic states, 2 runs (80 to 83 atoms): 156 to 220 s each on 16 vCPUs (AMD EPYC).", "optB88-vdW single point on a slab in our DFT code, with a search for lower electronic states, 2 runs (80 to 83 atoms): 54 to 132 s each on 16 vCPUs (AMD EPYC, Intel Xeon).", "RPBE single point on a slab in our DFT code, with a search for lower electronic states, 2 runs (80 to 83 atoms): 37 to 47 s each on 16 vCPUs (AMD EPYC).", "searches for saddles and their ends with a learned potential, and not DFT (83 atoms): 35 s on one shared H100.", "rev-vdW-DF2 force constants of an adsorbate by finite differences in our DFT code (83 atoms): 326 s on 16 vCPUs (AMD EPYC)."]}